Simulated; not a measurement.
{"formula": "ZrIrGa", "space_group": "P-62m", "property": "orbital make-up of the electronic states", "method": {"name": "r²SCAN, with Löwdin's projections of the states", "program": "our DFT code", "known_error": "In our tests on 61 crystals, our DFT code and VASP agreed within 0.05 eV on a centre and 1 point on a share nine times in ten, but another choice of orbitals often changes a share by 10 to 60% of itself, and typically moves a centre by 0.1 eV, or by 0.3 for an early metal's d and 0.7 for a metal's p."}, "notes": ["Our DFT code projects the states on free atoms' orbitals, made orthogonal by Löwdin's method, and our own script averages over energy, so counts and shares are approximate.", "A shell's centre is the mean energy of the middle 80% of its filled states, over all its element's atoms, and its marks are the means around their 10% and 90% points. Its count includes its share of the bonds, so a formally empty shell has one too.", "Energies are from the Fermi level, and states are counted down to −12 eV, or −17 for Zr 4d, Ga 4s and Ga 4p. A shell may have gaps between its marks, so its centre is a mean and needn't be a level. Weight in a distant band can pull a mark far out, and the centre too.", "Densities of states are of both spins, and are converged to about 5%, except beside narrow peaks and in dips. Those at the Fermi level are averaged over about 0.1 eV, so beside a steep edge they take in its tail.", "The rest of the states lies in shells that aren't named, such as most elements' outer s, or in no orbital, as between the atoms. Most metals' empty p shells aren't projected on, so their neighbours' counts and shares take in part of that weight.", "These states are calculated without spin–orbit coupling, which would split Ir 5d."], "values": {"filled_shells": {"Zr 4d": {"electrons_per_atom": 2.9, "centre_eV": -2.78, "lower_mark_eV": -5.8, "upper_mark_eV": -0.5}, "Ir 5d": {"electrons_per_atom": 8.0, "centre_eV": -3.11, "lower_mark_eV": -4.7, "upper_mark_eV": -1.4}, "Ga 4s": {"electrons_per_atom": 1.1, "centre_eV": -7.12, "lower_mark_eV": -9.0, "upper_mark_eV": -2.6}, "Ga 4p": {"electrons_per_atom": 2.3, "centre_eV": -3.26, "lower_mark_eV": -6.4, "upper_mark_eV": -0.6}}, "states_at_the_fermi_level_per_eV_per_atom": 0.49, "mean_states_per_eV_per_atom_in_ranges_from_the_fermi_level": {"−1.5 to 0 eV": 0.57, "−0.3 to 0 eV": 0.45, "0 to 0.3 eV": 0.57, "0 to 1.5 eV": 0.4}, "shares_at_the_fermi_level_percent": {"Zr 4d": 36, "Ir 5d": 29, "Ga 4p": 25, "Ga 4s": 1, "the rest": 9}, "states_at_the_fermi_level_per_eV_per_atom_of_its_element": {"Zr 4d": 0.52, "Ir 5d": 0.43, "Ga 4s": 0.019, "Ga 4p": 0.36}}, "structure": {"cell": {"a": 7.205, "c": 3.435}, "sites": [["Zr", "3f", 0.3968, 0, 0], ["Ir", "1a", 0, 0, 0], ["Ir", "2d", "1/3", "2/3", 0.5], ["Ga", "3g", 0.7326, 0, 0.5]], "relaxed_in": "r²SCAN", "starting_structure": "a calculated one from the Alexandria database"}, "ground_state": {"method": "r²SCAN", "program": "our DFT code", "energy_above_hull_meV_per_atom": 0, "magnetic_order": "none"}, "notes_on_the_results": {"notes": ["Within 1.5 eV of the Fermi level the density of states, per eV and atom and averaged over about 0.1 eV, is highest (0.86) at the upper end of that range. Within 1.5 eV of the Fermi level it is lowest (0.19) at +0.70 eV."]}, "run_times": {"this_property": ["Our DFT code, r²SCAN single point with density of states (9 atoms, 360 k-points, 2,299-point k-mesh for the density of states): 25 s on 16 vCPUs (AMD EPYC)."]}}